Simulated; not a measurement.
{"formula": "BaCa2Zn6", "space_group": "P6/mmm", "property": "plasma frequency and Fermi velocity", "method": {"name": "r²SCAN", "program": "The DFT code and BoltzTraP2 26.3.1", "known_error": "In our tests on 28 metals, its plasma frequencies missed the measured ones by 13% in the median and were mostly too high, most of all in the magnets Fe and FeSn, at 1.7 and 2.6 times the measured."}, "notes": ["BoltzTraP2 interpolated the bands from 3762 irreducible k-points. The sums over the Fermi surface are at 300 K, without spin–orbit coupling. The plasma frequency is Drude's, unscreened. All electrons are taken to have one mean free path λ, which isn't calculated. Correlations that make electrons heavier are left out."], "structure": {"cell": {"a": 7.798, "c": 4.07}, "sites": [["Ba", "1a", 0, 0, 0], ["Ca", "2c", "1/3", "2/3", 0], ["Zn", "6k", 0.3407, 0, 0.5]], "relaxed_in": "r²SCAN", "starting_structure": "a calculated one from the Alexandria database"}, "values": {"plasma_frequency_eV": 4.87, "rms_fermi_velocity_1e5_m_per_s": 5.95, "resistivity_times_mean_free_path_1e-16_ohm_m2": 13.6, "lowest_plasma_frequency_eV": 4.69, "highest_plasma_frequency_eV": 5.21, "resistivity_times_mean_free_path_along_best_axis_1e-16_ohm_m2": 11.3, "resistivity_times_mean_free_path_along_worst_axis_1e-16_ohm_m2": 15.1}, "ground_state": {"method": "r²SCAN", "program": "dft", "energy_above_hull_meV_per_atom": 58, "magnetic_order": "none"}, "notes_on_the_results": {"notes": ["The plasma frequency is 4.69 eV in the ab plane and 5.21 along c, with a root mean square of 4.87. On their own k-mesh, these sums have 0.61 states per eV and atom at the Fermi level.", "The resistivity times λ is 15.1 × 10⁻¹⁶ Ω m² in the ab plane and 11.3 along c, with a harmonic mean of 13.6."]}, "run_times": {"this_property": ["r²SCAN single point with band energies (9 atoms, 250 k-points, bands at 49 k-points): 30 s on 4 vCPUs (Intel Xeon).", "r²SCAN single point with band energies, 11 runs (9 atoms, 250 k-points): from 6 s (bands at 228 k-points) to 24 s (bands at 1,881 k-points) on 16 vCPUs, summing to 2.6 min.", "BoltzTraP2, band interpolation and Boltzmann transport, 5 runs (9 atoms, 7 bands): from 9 s (108 irreducible k-points) to 35 s (1,403 irreducible k-points) on 4 vCPUs (AMD EPYC), summing to 75 s.", "BoltzTraP2, band interpolation and Boltzmann transport (9 atoms, 7 bands, 3,762 irreducible k-points): 97 s on 32 vCPUs (AMD EPYC).", "Together these used 1.7 vCPU-hours."]}}